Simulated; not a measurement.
{"formula": "Co2IO6", "space_group": "P2/m", "property": "Bader charges", "method": {"name": "r²SCAN+U (U = 2.3 eV on Co), with Bader's analysis of the density", "program": "our DFT code", "known_error": "In our tests on over 100 crystals, our DFT code's and VASP's mean charges of an element differed by 0.01 e in the median, and by about 0.3 e at most, in perchlorates, where our DFT code's match a calculation with all the electrons."}, "notes": ["Sites are numbered by element in the order of the structure's list, and are given only where an element's atoms differ by 0.05 e or more.", "A Bader charge is not an oxidation state: in a salt it's usually smaller, and in an alloy it also counts how the atoms share the space.", "Our own script averages the atoms' charges, and gives any maximum of the density on a bond between two like atoms of a non-metal or metalloid to those atoms.", "The values leave out spin–orbit coupling.", "The remaining notes are on the crystal's structure and ground state.", "In our tests on oxides, the gap in r²SCAN with a U missed measured ones by 0.5 eV on average, and was about as often too wide as too narrow.", "r²SCAN+U can choose the wrong magnetic order, or give one to a crystal that really has none.", "With a U, an order of the d orbitals can distort a crystal far more than it really does."], "structure": {"cell": {"a": 4.777, "b": 8.407, "c": 5.133, "beta": 91.02}, "sites": [["Co", "2i", 0, 0.1932, 0], ["Co", "2l", 0.5, 0.3055, 0.5], ["I", "1c", 0, 0, 0.5], ["I", "1e", 0.5, 0.5, 0], ["O", "2m", 0.1941, 0, 0.8144], ["O", "2n", 0.3001, 0.5, 0.3115], ["O", "4o", 0.2262, 0.163, 0.3531], ["O", "4o", 0.2802, 0.3406, 0.8324]], "relaxed_in": "r²SCAN+U (U = 2.3 eV on Co)", "starting_structure": "a calculated one from the Alexandria database"}, "values": {"mean_charges_e": {"Co": 1.62, "I": 3.59, "O": -1.14}, "charges_of_unlike_sites_e": {"Co1": 1.48, "Co2": 1.75}, "mean_basin_volumes_Å3": {"Co": 8.5, "I": 8.6, "O": 12.9}}, "ground_state": {"method": "r²SCAN+U", "program": "our DFT code", "energy_above_hull_meV_per_atom": 25, "magnetic_order": "antiferromagnetic", "kind_of_order_is_decided_in_this_method": false}, "notes_on_the_results": {"notes": ["The remaining notes are on the crystal's structure and ground state.", "The crystal's relaxation began in space group Pnnm with 18 atoms in the primitive cell, and didn't keep that symmetry."]}, "run_times": {"this_property": ["Our DFT code, r²SCAN+U single point with Bader charges (18 atoms, 192 k-points, spin-polarised): 87 s on 16 vCPUs (Intel Xeon)."]}}